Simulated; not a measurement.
{"guest": "Br", "face": "MnP-type RhSi(011)", "about": "Br in place of Si, from the face inwards. That bears on whether it gathers at the face of a growing film of RhSi, or is buried in it. The face was cut from the crystal with a = 5.57, b = 3.11, c = 6.39 Å, with Si outermost.", "method": "Plane-wave PAW DFT in VASP 6.6.1, with its usual datasets at 450 eV. rev-vdW-DF2 made the structures, from the proposals of the learned potential PET-MAD. RPBE, BEEF-vdW and r²SCAN+rVV10 are single points on those, with all lengths scaled to each one's own lattice. The face is an ideal one, in a small cell with no other defect, and energies are electronic unless they say otherwise. The slab is Rh32Si32, 9.8 Å thick with its lowest 20 atoms held, in a cell of 0.79 nm² by 23.6 Å. Its k-mesh is 3×3 for structures and 4×4 shifted for energies, which are extrapolated from a Gaussian smearing of 0.2 eV, and have a dipole correction. The slab's runs have no spin, and each state was tested for a magnet from one start in rev-vdW-DF2. Against rev-vdW-DF2's, lengths are +0.8% in RPBE, +0.5% in BEEF-vdW, -0.5% in r²SCAN+rVV10. The guest is counted from HBr less ½ H2, in the gas, and the atom that it replaces from solid Si, which needn't be in equilibrium with this compound.", "search": "One Si atom was replaced in each of 4 of its planes. At each site, PET-MAD relaxed 32 starts up to 1.5 Å off the site, and DFT the lowest one or two that stayed within 2.4 Å of it and left the other atoms on theirs. Any structure in which whole planes of the film had slid was set aside, even if lower, since these values are for the unfaulted film. The guest may be lower between the atoms, on top of the face, or where a neighbour has filled the site, none of which is sought here, and nor is any barrier.", "known_errors": ["Our check against measurements, mostly quoted ones, had only lone atoms in pure metals, with no halogen and only two on a lattice site. It added the interstitials' zero-point energies. For the deepest H's energy against the enthalpy of solution in the bulk, in 14 cases (H), rev-vdW-DF2 was off by a mean 0.11 eV (24% of their mean size), and by 21% in the changes between them, which met our mark. The first figure is 42% in RPBE, 52% in BEEF-vdW and 23% in r²SCAN+rVV10. For the face's state against the deepest, beside the enthalpy of segregation, in 15 cases (C, S, Si and H), rev-vdW-DF2 was off by a mean 0.29 eV (23% of their mean size), and by 56% in the changes between them, which missed our mark. The first figure is 25% in RPBE, 25% in BEEF-vdW and 30% in r²SCAN+rVV10. Those on a lattice site were off by 0.70 eV (50%) and 0.75 eV (79%), against measurements that we had marked beforehand as weak.", "In random samples, the differences between a case's states and tops moved by a mean 0.01 eV (1% of their mean size) and at most 0.10 eV, in 174 cases, with two more k-points each way in rev-vdW-DF2. Lone atoms' formation energies then moved by a mean 0.01 eV (1% of their mean size) and at most 0.14 eV, in 171 cases. The Bader charges' grid wasn't tested.", "Our DFT code, a second code with its own datasets, differed on the energies between states and tops by a mean 0.02 eV (1% of their mean size) and at most 0.14 eV, in 122 cases, and in r²SCAN+rVV10 by a mean 0.02 eV (1% of their mean size) and at most 0.15 eV, in 122 cases. It didn't repeat the formation energies.", "On lattice sites, a larger slab moved those differences in rev-vdW-DF2 by a mean 0.11 eV (13% of their mean size) and at most 0.53 eV, in 18 cases, and the formation energies by a mean 0.09 eV (5% of their mean size) and at most 0.59 eV, in 20 cases.", "Between the atoms, a larger slab moved those differences in rev-vdW-DF2 by a mean 0.08 eV (4% of their mean size) and at most 0.37 eV, in 9 cases, and the formation energies by a mean 0.05 eV (4% of their mean size) and at most 0.20 eV, in 9 cases.", "With three times the starts, on the same potential, 1 of 119 states and 1 of 15 tops were new or over 0.05 eV lower."], "sites": [{"site_under_the_outermost_atoms_Å": 0.0, "the_guest_lies": "in the site", "formation_energy_eV": {"rev-vdW-DF2": 0.25, "RPBE": 0.81, "BEEF-vdW": 0.36, "r²SCAN+rVV10": 0.3, "range": "0.56 eV, 130% of their mean size", "signs": "agree"}, "energy_over_that_at_4.2_Å_eV": {"rev-vdW-DF2": -2.88, "RPBE": -2.99, "BEEF-vdW": -3.07, "r²SCAN+rVV10": -3.14, "range": "0.26 eV, 9% of their mean size", "signs": "agree"}, "in_rev-vdW-DF2": {"move_off_the_site_Å": 0.73, "height_over_the_clean_face's_outermost_atoms_Å": 0.73, "nearest_neighbours_Å": {"Rh": [2.66, 2.69, 2.74, 2.76], "Si": [3.03]}, "bader_charge_e": -0.28, "largest_move_of_a_film_atom_Å": 0.08, "it_and_its_neighbours_Å": "Br 0.00 0.00 0.73; Rh 2.28 0.44 -0.56; Rh -2.33 0.44 -0.55; Rh -0.21 2.28 -0.77; Rh 0.99 -2.04 -0.83; Si -1.35 -1.65 -1.42"}}, {"site_under_the_outermost_atoms_Å": 1.4, "the_guest_lies": "in the site", "formation_energy_eV": {"rev-vdW-DF2": 2.9, "RPBE": 3.6, "BEEF-vdW": 3.17, "r²SCAN+rVV10": 3.23, "range": "0.70 eV, 22% of their mean size", "signs": "agree"}, "energy_over_that_at_4.2_Å_eV": {"rev-vdW-DF2": -0.23, "RPBE": -0.2, "BEEF-vdW": -0.26, "r²SCAN+rVV10": -0.21, "range": "0.06 eV, 27% of their mean size", "signs": "agree"}, "in_rev-vdW-DF2": {"move_off_the_site_Å": 0.23, "height_over_the_clean_face's_outermost_atoms_Å": -1.26, "nearest_neighbours_Å": {"Rh": [2.48, 2.5, 2.54, 2.55, 2.68, 2.71], "Si": [2.79, 3.02]}, "bader_charge_e": -0.23, "largest_move_of_a_film_atom_Å": 0.39, "it_and_its_neighbours_Å": "Br 0.00 0.00 -1.26; Rh -2.34 -0.46 -0.58; Rh 0.19 -2.31 -0.30; Rh -1.00 2.20 -0.47; Rh 2.40 -0.34 -0.49; Rh 1.06 0.64 -3.64; Rh -1.14 -1.24 -3.38; Si 1.34 1.84 0.35; Si 0.09 2.73 -2.54"}}, {"site_under_the_outermost_atoms_Å": 2.6, "the_guest_lies": "in the site", "formation_energy_eV": {"rev-vdW-DF2": 3.72, "RPBE": 4.39, "BEEF-vdW": 3.99, "r²SCAN+rVV10": 4.15, "range": "0.67 eV, 16% of their mean size", "signs": "agree"}, "energy_over_that_at_4.2_Å_eV": {"rev-vdW-DF2": 0.59, "RPBE": 0.59, "BEEF-vdW": 0.55, "r²SCAN+rVV10": 0.71, "range": "0.16 eV, 26% of their mean size", "signs": "agree"}, "in_rev-vdW-DF2": {"move_off_the_site_Å": 0.14, "height_over_the_clean_face's_outermost_atoms_Å": -2.42, "nearest_neighbours_Å": {"Rh": [2.52, 2.58, 2.59, 2.59, 2.61, 2.66], "Si": [2.87, 2.99]}, "bader_charge_e": -0.14, "largest_move_of_a_film_atom_Å": 0.52, "it_and_its_neighbours_Å": "Br 0.00 0.00 -2.42; Rh 0.17 -2.36 -3.28; Rh -0.89 -1.40 -0.44; Rh -2.29 -0.38 -3.57; Rh -0.99 2.21 -3.35; Rh 2.35 -0.47 -3.46; Rh 0.41 1.14 -0.05; Si 1.38 1.70 -4.27; Si 2.64 0.73 -1.21"}}, {"site_under_the_outermost_atoms_Å": 4.2, "the_guest_lies": "in the site", "formation_energy_eV": {"rev-vdW-DF2": 3.13, "RPBE": 3.8, "BEEF-vdW": 3.43, "r²SCAN+rVV10": 3.44, "range": "0.67 eV, 19% of their mean size", "signs": "agree"}, "in_rev-vdW-DF2": {"move_off_the_site_Å": 0.28, "height_over_the_clean_face's_outermost_atoms_Å": -4.16, "nearest_neighbours_Å": {"Rh": [2.54, 2.56, 2.58, 2.58, 2.61, 2.63], "Si": [2.9, 2.96]}, "bader_charge_e": -0.2, "largest_move_of_a_film_atom_Å": 0.46, "it_and_its_neighbours_Å": "Br 0.00 0.00 -4.16; Rh -0.19 2.40 -3.35; Rh -0.35 -1.14 -6.43; Rh 1.01 -2.20 -3.28; Rh -2.34 0.48 -3.20; Rh 2.34 0.37 -3.05; Rh 0.98 1.42 -6.15; Si -1.42 -1.73 -2.32; Si -2.64 -0.73 -5.30"}}], "doubts": ["Some of these results are doubtful; see the notes after them."], "notes_on_the_results": {"doubts": ["The state at 1.4 Å isn't the lowest that was found. A structure with the guest over 2.4 Å from the site lies 1.35 eV lower, in rev-vdW-DF2 on the structures' mesh, and such structures weren't sought for themselves.", "The state at 4.2 Å has a whole plane of the film shifted sideways by 0.3 Å, so its energy may depend on the slab's size."]}, "run_times": ["rev-vdW-DF2 single points on a crystal at several volumes in VASP, 2 runs (2 to 8 atoms): 395 to 872 s each on 16 vCPUs (AMD EPYC).", "RPBE single points on a crystal at several volumes in VASP, 2 runs (2 to 8 atoms): 23 to 295 s each on 16 vCPUs (AMD EPYC).", "BEEF-vdW single points on a crystal at several volumes in VASP, 2 runs (2 to 8 atoms): 395 to 846 s each on 16 vCPUs (AMD EPYC).", "r²SCAN+rVV10 single points on a crystal at several volumes in VASP, 2 runs (2 to 8 atoms): 367 to 819 s each on 16 vCPUs (AMD EPYC).", "a search with the learned potential PET-MAD, 5 runs (64 atoms): 43 to 66 s each on 16 vCPUs (AMD EPYC, Intel Xeon).", "rev-vdW-DF2 relaxation of a slab in VASP, with the learned potential PET-MAD choosing the steps, 7 runs (64 atoms): 644 to 2,288 s each on 16 vCPUs (AMD EPYC, Intel Xeon).", "rev-vdW-DF2 single point on a slab in VASP, with Bader's charges by critic2, 5 runs (64 atoms): 656 to 785 s each on 16 vCPUs (AMD EPYC, Intel Xeon).", "RPBE, BEEF-vdW and r²SCAN+rVV10 single points on a slab in VASP, 5 runs (64 atoms): 2,163 to 4,372 s each on 16 vCPUs (AMD EPYC, Intel Xeon).", "rev-vdW-DF2 test for spin in VASP, 5 runs (64 atoms): 1,366 to 1,995 s each on 16 vCPUs (AMD EPYC, Intel Xeon).", "rev-vdW-DF2 relaxation of a molecule, and its single points in four functionals, in VASP, 2 runs (2 atoms): 132 to 145 s each on 16 vCPUs (AMD EPYC)."]}